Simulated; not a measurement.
{"formula": "Ba3SrCa2Te6", "space_group": "C2/m", "property": "large polarons", "method": {"name": "r²SCAN+rVV10, by Fröhlich's model and Feynman's solution of it, from the band masses, the Born charges and the vibrations at Γ, with the response to a field in r²SCAN", "program": "dft", "known_error": "In our tests on six simple semiconductors and halides, the electrons' coupling lay within 20% of the value that follows from measurements in five (listed by Devreese, arXiv:cond-mat/0004497) and was half of it in CuCl (whose measured phonon we took from memory), and holes, edges of d or f bands and compounds of Pb, Bi or Po weren't tested."}, "notes": ["Spin–orbit coupling is left out. Where an edge is made of the levels of Te, other than s levels, it can change that carrier's mass severalfold, and the other values change with the mass.", "Masses are in electron masses, at the polar phonons' energy from each band edge, and α is the Fröhlich coupling. The model leaves out short-range forces, which can trap a carrier whatever its α.", "Here k is in the reciprocal vectors of the cell that is given.", "The remaining notes are on the crystal's structure and ground state.", "The gap in r²SCAN+rVV10 is typically 20 to 30% too narrow, by our tests.", "With spin–orbit coupling a gap in r²SCAN+rVV10 is usually too narrow, so it needn't be nearer the real one than the gap without."], "caution": "Some of these results are doubtful; see the notes after them.", "structure": {"cell": {"a": 20.774, "b": 4.76, "c": 9.539, "beta": 103.43}, "sites": [["Ba", "2a", 0, 0, 0], ["Ba", "4i", 0.3341, 0, 0.6678], ["Sr", "2c", 0, 0, 0.5], ["Ca", "4i", 0.3321, 0, 0.165], ["Te", "4i", 0.1645, 0, 0.5994], ["Te", "4i", 0.1722, 0, 0.0693], ["Te", "4i", 0.4934, 0, 0.2552]], "relaxed_in": "r²SCAN+rVV10", "starting_structure": "a calculated one from the Alexandria database"}, "values": {"electron_frohlich_coupling": null, "electron_polaron_binding_meV": null, "electron_polaron_mass_m_e": null, "hole_frohlich_coupling": 1.57, "hole_polaron_binding_meV": 33, "hole_polaron_mass_m_e": 0.61, "mean_longitudinal_polar_phonon_meV": 21}, "ground_state": {"method": "r²SCAN+rVV10", "program": "dft", "energy_above_hull_meV_per_atom": 23, "magnetic_order": "none"}, "notes_on_the_results": {"notes": ["ε∞ is 5.62 and ε₀ is 11.3, and 1/ε∞ − 1/ε₀, as a mean over directions, is 0.0890. The longitudinal polar modes that screen most lie between 16 and 24 meV.", "Electrons, at the zone-boundary point k = (1, 0, 0): the conductivity mass is 0.37, and α uses ⟨√m⟩² = 0.41. Summed over the polar modes, α is 1.47, and with a mean phonon of 21 meV the length √(ħ/2mω) is 21.2 Å. The polaron is bound by 30.9 meV, and its mass is 0.50. With the band's anisotropy, the coupling is taken to add to the polaron's mass as α = 1.68 would in a round band. By direction and band, the masses run from about 0.26 to 1.3 or more, so one mass stands for them only roughly. None of these numbers for the electrons counts as a value, since in r²SCAN+rVV10 another valley at a point near k = (0.5, 0.5, 0), or a flat stretch of the band, lies within 0.05 eV of their edge, and the model leaves that out.", "Holes, at Γ: the conductivity mass is 0.44, and α uses ⟨√m⟩² = 0.46. Summed over the polar modes, α is 1.57, and with a mean phonon of 21 meV the length √(ħ/2mω) is 19.9 Å. The polaron is bound by 33.0 meV, and its mass is 0.61."]}, "run_times": {"this_property": ["r²SCAN+rVV10 finite-difference Γ-point phonons with their ground state (12 atoms, 36 k-points): 2.4 min on 16 vCPUs (Intel Xeon).", "r²SCAN DFPT permittivity and Born charges with their ground state (12 atoms, 36 k-points, further k-points of its own for the field's response): 88 s on 16 vCPUs (AMD EPYC).", "r²SCAN+rVV10 single point with band energies, 4 runs (12 atoms, 24 k-points): from 6 s (bands at 22 k-points) to 49 s (bands at 105 k-points) on 16 vCPUs, summing to 80 s.", "Together these used 82 vCPU-minutes."]}}